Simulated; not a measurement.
{"formula": "La5Co19", "space_group": "R-3m", "property": "electric field gradients and quadrupole couplings", "method": {"name": "r²SCAN", "program": "dft", "known_error": "In our tests on 74 crystals, none a known magnet or with a U, 83 quadrupole couplings lay typically 10% from the measured ones, but small ones can be far off, and in four salts with nearly degenerate d orbitals Fe's Mössbauer splittings were mostly 1.6 to 3 times too large."}, "notes": ["The gradients are for atoms at rest. Vzz is the tensor's principal value of largest size. A coupling is the size of eQVzz/h, for the isotope's tabulated quadrupole moment Q (Stone, IAEA, INDC(NDS)-0833, 2021). A site's number counts its element's sites in the structure's order.", "The gradients are those of the magnetic state, whose order, uneven filling of the orbitals or slight distortion can give a site a gradient or an asymmetry that the structure's symmetry forbids. Where it makes a site's atoms differ, the largest is given. An NQR line leaves out the hyperfine field of that order, which would split it.", "The remaining notes are on the crystal's structure and ground state.", "r²SCAN puts the magnetic metals Cr, Fe and Co too low in energy beside many of their compounds, so one that has been made can seem unstable, most of all where that element is among its competing phases.", "r²SCAN can give a metal moments that are too large, or that the real one lacks, and can choose the wrong order."], "caution": "Some of these results are doubtful; see the notes after them.", "structure": {"cell": {"a": 5.159, "c": 47.582}, "sites": [["La", "3a", 0, 0, 0], ["La", "6c", 0, 0, 0.0789], ["La", "6c", 0, 0, 0.1543], ["Co", "3b", 0, 0, 0.5], ["Co", "6c", 0, 0, 0.2489], ["Co", "6c", 0, 0, 0.3312], ["Co", "6c", 0, 0, 0.4116], ["Co", "18h", 0.1569, 0.8431, 0.4543], ["Co", "18h", 0.1664, 0.8336, 0.293]], "relaxed_in": "r²SCAN", "starting_structure": "a guess, made by putting other elements into another crystal's structure, and relaxing or resizing it with learned potentials"}, "values": {"sites": {"La1": {"Vzz_1e21_V_per_m2": 11.9, "asymmetry": 0.0, "isotope": "139La", "quadrupole_coupling_size_MHz": 59.2, "highest_NQR_line_MHz": 12.7}, "La2": {"Vzz_1e21_V_per_m2": 13.5, "asymmetry": 0.0, "isotope": "139La", "quadrupole_coupling_size_MHz": 67.2, "highest_NQR_line_MHz": 14.4}, "La3": {"Vzz_1e21_V_per_m2": -6.29, "asymmetry": 0.0, "isotope": "139La", "quadrupole_coupling_size_MHz": 31.3, "highest_NQR_line_MHz": 6.71}, "Co1": {"Vzz_1e21_V_per_m2": -4.62, "asymmetry": 0.0, "Vzz_axis": "along c", "isotope": "59Co", "quadrupole_coupling_size_MHz": 46.9, "highest_NQR_line_MHz": 10.1}, "Co2": {"Vzz_1e21_V_per_m2": -0.33, "asymmetry": 0.0, "Vzz_axis": "along c", "isotope": "59Co", "quadrupole_coupling_size_MHz": 3.38, "highest_NQR_line_MHz": 0.724}, "Co3": {"Vzz_1e21_V_per_m2": -1.69, "asymmetry": 0.0, "Vzz_axis": "along c", "isotope": "59Co", "quadrupole_coupling_size_MHz": 17.2, "highest_NQR_line_MHz": 3.69}, "Co4": {"Vzz_1e21_V_per_m2": -2.63, "asymmetry": 0.0, "Vzz_axis": "along c", "isotope": "59Co", "quadrupole_coupling_size_MHz": 26.7, "highest_NQR_line_MHz": 5.71}, "Co5": {"Vzz_1e21_V_per_m2": 3.3, "asymmetry": 0.64, "Vzz_axis": "at right angles to c", "isotope": "59Co", "quadrupole_coupling_size_MHz": 33.5, "highest_NQR_line_MHz": 6.88}, "Co6": {"Vzz_1e21_V_per_m2": -2.79, "asymmetry": 0.88, "Vzz_axis": "at 75° to its shortest bond (to Co)", "isotope": "59Co", "quadrupole_coupling_size_MHz": 28.3, "highest_NQR_line_MHz": 5.57}}}, "ground_state": {"method": "r²SCAN", "program": "dft", "energy_above_hull_meV_per_atom": 88, "magnetic_order": "ferromagnetic"}, "notes_on_the_results": {"notes": ["By Löwdin's projections, Co1's d orbitals hold 7.82 electrons, and dxy + dx²−y² − (dxz + dyz)/2 − dz² is +0.13, with z along the axis of Vzz; Co5's d orbitals hold 7.79 electrons, and dxy + dx²−y² − (dxz + dyz)/2 − dz² is −0.07, with z along the axis of Vzz; Co6's d orbitals hold 7.77 electrons, and dxy + dx²−y² − (dxz + dyz)/2 − dz² is +0.04, with z along the axis of Vzz. These counts move charge from anions to cations, so they compare only between sites with like neighbours, and to about 0.03 electron. A positive imbalance makes Vzz more positive, but uneven p orbitals, which aren't counted, often outweigh it.", "At La1, La2 and La3, a coarser mesh of k-points may change the gradient by up to a quarter, or by 0.04 × 10²¹ V/m² where it is small.", "Where the asymmetry is near 1, Vzz's sign and axis say little."]}, "run_times": {"this_property": ["r²SCAN single point with electric field gradients, 2 runs (24 atoms, spin-polarised): 4.3 min (338 k-points) and 6.2 min (675 k-points) on 16 vCPUs (Intel Xeon).", "r²SCAN single point (24 atoms, 338 k-points, spin-polarised): 4.8 min on 16 vCPUs (Intel Xeon).", "Together these used 4.1 vCPU-hours."]}}